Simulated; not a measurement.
{"formula": "C12H8CuN10", "space_group": "P2_1/c", "property": "relaxed structure and formation energy", "method": {"name": "r²SCAN+rVV10", "program": "dft", "known_error": "On molecular and organic crystals with hydrogen in our tests, none with a Hubbard U, it put 14 formation energies 0.1 eV per atom below their measured enthalpies, and made volumes 5% too small, on average. Its competing phases and elements may have used any of our builds. Put on one zero, their energies agreed within 0.13 meV per atom in nine of ten, but about one magnetic run in fifty ended in another state."}, "notes": ["The hull is built from a list of measured and predicted phases of these elements, in the same method. Most of those were relaxed by a learned potential and then loosely by DFT, which in a few left the potential's cell as it was.", "In our tests the cohesive energies of 22 transition metals missed by 0.4 eV per atom on average, and a compound carries its elements' errors in proportion.", "The formation energy leaves out zero-point energy, which matters with so much hydrogen.", "An organic compound can lie far above the hull and still keep, since its bonds change only over high barriers.", "The groups are judged by their atoms' distances, and leave out bonds to metals.", "A label such as C1 counts that element's sites, in the structure's order.", "The formation energy is relative to fcc Cu, graphite, N₂ molecules and H₂ molecules.", "Our list of phases has no other structure of this formula, so none was compared.", "Without a U, the gap in r²SCAN+rVV10 of a compound with moments on an open d shell can be several times too narrow.", "r²SCAN+rVV10 can choose the wrong magnetic order, or give one to a crystal that really has none."], "caution": "Some of these results are doubtful; see the notes after them.", "structure": {"cell": {"a": 7.109, "b": 12.888, "c": 7.52, "beta": 99.94}, "sites": [["Cu", "2a", 0, 0, 0], ["C", "4e", 0.0532, 0.2256, 0.0135], ["C", "4e", 0.213, 0.5631, 0.1901], ["C", "4e", 0.2509, 0.5782, 0.8917], ["C", "4e", 0.3249, 0.1808, 0.5865], ["C", "4e", 0.3358, 0.1362, 0.0773], ["C", "4e", 0.4332, 0.2291, 0.1069], ["N", "4e", 0.1349, 0.1819, 0.5385], ["N", "4e", 0.1455, 0.1349, 0.0316], ["N", "4e", 0.1545, 0.546, 0.323], ["N", "4e", 0.2271, 0.5764, 0.7337], ["N", "4e", 0.3056, 0.5868, 0.064], ["H", "4e", 0.1008, 0.7215, 0.5257], ["H", "4e", 0.392, 0.1054, 0.6093], ["H", "4e", 0.4062, 0.0614, 0.0913], ["H", "4e", 0.4131, 0.7312, 0.3543]], "relaxed_in": "r²SCAN+rVV10", "before_relaxation": {"source": "a measured one from the Crystallography Open Database", "space_group": "P2_1/c", "cell": {"a": 7.357, "b": 13.448, "c": 7.456, "beta": 98.98}, "sites": [["Cu", "2a", 0, 0, 0], ["C", "4e", 0.053, 0.2177, 0.0112], ["C", "4e", 0.2181, 0.564, 0.1923], ["C", "4e", 0.2515, 0.5767, 0.8953], ["C", "4e", 0.3138, 0.1927, 0.5557], ["C", "4e", 0.3238, 0.1344, 0.0583], ["C", "4e", 0.4166, 0.2227, 0.073], ["N", "4e", 0.1307, 0.1931, 0.5237], ["N", "4e", 0.1407, 0.1307, 0.0264], ["N", "4e", 0.1539, 0.545, 0.3174], ["N", "4e", 0.2216, 0.5715, 0.7403], ["N", "4e", 0.3083, 0.5883, 0.0657], ["H", "4e", 0.0749, 0.7157, 0.5102], ["H", "4e", 0.3744, 0.1318, 0.5668], ["H", "4e", 0.3903, 0.0754, 0.0709], ["H", "4e", 0.4555, 0.725, 0.4061]]}}, "values": {"formation_energy_eV_per_atom": 0.158, "energy_above_hull_meV_per_atom": 310, "cohesive_energy_eV_per_atom": 5.11, "band_gap_eV": 1.75, "gap_is_direct": true, "least_direct_gap_eV": 1.75, "density_g_per_cm3": 1.74, "volume_Å3_per_atom": 10.95, "magnetic_order": "ferromagnetic", "kind_of_order_is_decided_in_this_method": false, "net_moment_μB_per_formula_unit": 1.0, "covalent_groups_of_non_metals_per_formula_unit": {"C4H4N2": 2, "C2N3": 2}, "dimensions_of_bonding": 1, "is_polar": false, "nearest_neighbours_Å": {"C–H": 1.08, "C–N": 1.17, "Cu–N": 1.96}, "neighbours": {"Cu": "6 N (2 at 1.96, 2 at 2.02 and 2 at 2.38 Å) [CuN₆ octahedron, uneven bonds]", "C1": "1 H at 1.08 Å and 2 N at 1.33 and 1.34 Å (N–C–N 125°)", "C2 and C3": "2 N at 1.17 to 1.29 Å (169 to 170° apart)", "C4 and C5": "1 H at 1.08 Å, 1 N at 1.34 Å and 1 C at 1.38 to 1.39 Å (N–C–C 121 to 123°)", "C6": "1 H at 1.08 Å and 2 C at 1.38 and 1.39 Å (C–C–C 117°)", "N1 and N5": "2 C at 1.28 to 1.34 Å (116 to 128° apart)", "N2": "2 C at 1.34 Å (118° apart) and 1 Cu at 2.02 Å", "N3": "1 C at 1.17 Å and 1 Cu at 1.96 Å (C–N–Cu 164°)", "N4": "1 C at 1.17 Å and 1 Cu at 2.38 Å (C–N–Cu 136°)", "H1, H2, H3 and H4": "1 C at 1.08 Å"}, "lowest_mixture_of_other_formulas": [{"formula": "C3H6N6", "space_group": "P2_1/c", "share_of_atoms": 0.645, "formation_energy_eV_per_atom": -0.23}, {"formula": "C", "share_of_atoms": 0.258}, {"formula": "N2", "space_group": "P4_2/mnm", "share_of_atoms": 0.065, "formation_energy_eV_per_atom": -0.047, "structure_is_from": "the Materials Project"}, {"formula": "Cu", "share_of_atoms": 0.032}], "energy_above_that_mixture_meV_per_atom": 310}, "measured": ["Measured at 298 K: a = 7.357 Å, b = 13.448 Å, c = 7.456 Å and β = 98.98° (Inorganic Chemistry, 2003; COD 4313744). The relaxed volume is 6.9% smaller. In the measured cell, the relaxed fractional coordinates put every atom but H within 0.29 Å of its measured place, and every H within 0.48 Å. A measured place of H is often rough, above all where it was found with X-rays, which hardly see H and put it too near the atom that it is bonded to."], "notes_on_the_results": {"notes": ["DFT reaches this structure both by itself and after a learned potential has taken the relaxation's first steps. No distortion of lower symmetry was looked for, except any that an order of spins or orbitals brings, so the crystal may be unstable against one.", "Its volume ends 7% smaller than in the measured structure from which it began. The calculation leaves out thermal and zero-point expansion.", "The strongest bonds, judged by their lengths, form chains, and the shortest contact between those is N–H at 2.56 Å. Between atoms other than H it is C–N at 3.15 Å.", "The magnetic order is undecided, since the lowest states are too close to rank with confidence. The spins lie 7.1 Å or more apart and hardly couple, so they would be paramagnetic at all but the lowest temperatures.", "The band gap is direct, at Γ. Both edges of the gap belong to the minority spin. The conduction bands are as low at a point near k = (0.09, 0, −0.28), to within 0.01 eV. Here k is in the reciprocal axes of the conventional cell."]}, "run_times": {"relaxation_and_ground_state": ["The learned potential PET-MAD, first guess at the structure, which DFT may not use (62 atoms): 52 s on 4 vCPUs (AMD EPYC).", "r²SCAN+rVV10 single point, 11 runs: from 9 s (62 atoms, 12 k-points, light settings) to 23 s (124 atoms, 6 k-points, spin-polarised, light settings) on 16 vCPUs (AMD EPYC), summing to 2.8 min.", "r²SCAN+rVV10 relaxation, 4 runs (62 atoms, spin-polarised): from 33 s (60 k-points, 2 steps) to 74 s (12 k-points, 16 steps) on 16 vCPUs (AMD EPYC), summing to 3.4 min.", "r²SCAN+rVV10 single point with band energies, 2 runs (62 atoms, 60 k-points, spin-polarised): 51 s (bands at 22 k-points) and 63 s (bands at 60 k-points) on 16 vCPUs (AMD EPYC).", "Together these used 2.2 vCPU-hours."]}}